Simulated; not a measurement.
{"property": "XPS core-level shifts at a defect", "host": "β-Ga₂O₃", "formula": "Ga2O3", "space_group": "C2/m", "defect": "Si on a site of Ga next to an interstitial H", "symbol": "Si_Ga–H_i(0)", "charge": 0, "series": ["Core-level shifts of Si in β-Ga₂O₃", "Core-level shifts of the host's atoms around a guest on a site of Ga next to an interstitial H in β-Ga₂O₃"], "method": "Every value is calculated by DFT, and not measured, in the plane-wave PAW program VASP 6.6.1. The cell has 170 sites, on a lattice from r²SCAN in our DFT code, with one mean-value k-point, a cutoff of 410 eV, a finer grid for the density than usual and the PAW files Ga_d_GW, H, O and Si_GW. The start is the lowest state of this charge in an earlier search of many sites, shapes and spins, in r²SCAN and HSE06. Its relaxation is in the meta-GGA r²SCAN, as a closed shell. That state's bonds, charges and core levels are used to choose at most three atoms, within 5.5 Å of the defect. On that structure, r²SCAN, the screened hybrid HSE06 and the GGA PBEsol give each one's binding energy as the difference of two total energies (ΔSCF), without and with a whole core hole. Its electron leaves the cell, the valence electrons relax, and the atoms and the other core electrons are held. The hole has no spin, and there is no spin–orbit coupling. Such an energy holds a constant of the PAW file, so only its shift is given, from a reference in the same supercell. Our own code aligns each cell with the perfect one by its far atoms' core levels, and takes out the potential of a charged defect's images, as Kumagai and Oba's point charges (Phys. Rev. B 89, 195205) in the crystal's calculated static permittivity. Bader charges are from critic2, with the smooth valence density summed in the whole density's basins, so they can differ from all-electron ones. The warm-ups start from neutral atoms' density, which in a charged cell draws a harmless warning from VASP's mixer (BRMIX).", "definitions": "A positive shift is to a higher binding energy. It's that between two peaks of one sample, with one Fermi level, in the limit of few defects. A defect that moves the Fermi level also moves all the peaks together, which isn't counted. A charged defect's own potential is counted, with no screening by free carriers or by a nearby defect of the other sign. The initial-state part is from the Kohn–Sham core level in the ground state, and the screening part is the rest, which is negative where the electrons screen the hole better than at the reference. The final state is the one that an SCF with a closed shell reached, and there are no satellites, widths or intensities. Few atoms lie beside a dilute defect, so a shift doesn't show that its peak could be seen. A small v is a vacancy.", "lab_check": "This method missed its lab check, whose mark was a mean miss of 25%. On 36 shifts of a host's atom with one or two known bonds changed, r²SCAN's mean miss was 0.63 eV, or 56% of the measured shifts' mean size (59% in HSE06 and 52% in PBEsol). Of the 34 that were measured at 0.3 eV or more, it gave 33 the right sign and 1 almost no shift, but it gave the smaller shift of Si–H in silicon the wrong sign. All are lines of O, C, Si, Ge or As, so no metal's line was checked, and none was measured at a lone defect in a bulk crystal. They are of the same bond at a surface, at an interface or in a film, where its strain, screening and charge differ. Our shift was too large in 13 of the 14 where our defect was charged (mostly O–H), and too small in 15 of the 22 where it was neutral. On 6 shifts between two forms of a guest, mostly in heavily doped or implanted samples, r²SCAN's mean miss was 2.55 eV (89%), with every sign right. Most of that miss is from two shifts in SiO₂ between forms of opposite charge, which it made about 2.5 times too large.", "known_error": "In our tests in r²SCAN, a cell about twice as large moved 35 shifts at 16 charged defects by a mean 0.02 eV (1.5% of their mean size) and at most 0.08, and 12 shifts at 6 neutral ones by a mean 0.04 eV (6%) and at most 0.15, at a deep defect in silicon. A cutoff of 600 eV with harder PAW files for the light elements moved 20 shifts by a mean 0.01 eV (0.7%). Like atoms' core levels in the perfect cells differ by up to 0.04 eV, and mostly by under 0.01, so a shift of under 0.1 eV means little. Searching 61 defects again, with three times the random moves, found a lower state at 7 of their 183 stable charges (4%).", "notes": ["H has no core level.", "In our tests on a few gas molecules, the frozen core of this PAW file for Si made Si 2p shifts about 10% larger than all-electron ΔSCF's in PySCF with bonds to F or Cl, and about 20% with bonds to O."], "lines": [{"line": "Si 2p", "atom": "Si1", "which": "the defect's own Si", "neighbours_in_r²SCAN": "1 H at 1.55 Å and 4 O at 1.70 to 1.75 Å", "Bader_charge_in_r²SCAN_e": 3.16, "against": "the line of Si_Ga(+1) in the same crystal", "shift_eV": {"r²SCAN": -0.88, "HSE06": -0.88, "PBEsol": -0.84}, "agreement_between_methods": "The three methods agree on the sign. They span 0.04 eV, or 5% of their mean size.", "parts_in_r²SCAN_eV": {"initial_state": -0.6, "screening": -0.28}, "alignment_and_images_included_in_r²SCAN_eV": -0.28, "reference_sites_in_r²SCAN": [{"neighbours": "4 O at 1.65 to 1.66 Å", "Bader_charge_e": 3.2}]}, {"line": "O 1s", "atom": "O5", "which": "the O whose bonds the defect changes most, or one of several such, which is on or near a site of its own, 1.7 Å from the nearest part of the defect", "neighbours_in_r²SCAN": "1 Si at 1.73 Å and 3 Ga at 2.06 to 2.26 Å", "Bader_charge_in_r²SCAN_e": -1.47, "against": "the line of O on the same kind of site in the perfect crystal", "shift_eV": {"r²SCAN": 0.04, "HSE06": 0.02, "PBEsol": 0.01}, "shift_from_the_mean_line_of_all_its_sites_eV": {"r²SCAN": 0.14, "HSE06": 0.12, "PBEsol": 0.12}, "agreement_between_methods": "The three methods agree that it's within 0.1 eV of zero. They span 0.03 eV.", "parts_in_r²SCAN_eV": {"initial_state": -0.06, "screening": 0.1}, "alignment_and_images_included_in_r²SCAN_eV": 0.02, "reference_sites_in_r²SCAN": [{"is_this_atom's": true, "share": 0.33, "neighbours": "4 Ga at 1.87 to 2.08 Å", "Bader_charge_e": -1.31, "shift_from_the_mean_eV": 0.1}, {"share": 0.33, "neighbours": "3 Ga at 1.84 to 1.94 Å", "Bader_charge_e": -1.3, "shift_from_the_mean_eV": 0.12}, {"share": 0.33, "neighbours": "3 Ga at 1.84 to 1.94 Å", "Bader_charge_e": -1.3, "shift_from_the_mean_eV": -0.22}]}, {"line": "Ga 2p", "atom": "Ga6", "which": "the Ga whose bonds the defect changes most, or one of several such, which is on or near a site of its own, 1.7 Å from the nearest part of the defect", "neighbours_in_r²SCAN": "1 H at 1.74 Å and 4 O at 1.86 to 1.93 Å", "Bader_charge_in_r²SCAN_e": 1.89, "against": "the line of Ga on the same kind of site in the perfect crystal", "shift_eV": {"r²SCAN": -0.24, "HSE06": -0.24, "PBEsol": -0.24}, "shift_from_the_mean_line_of_all_its_sites_eV": {"r²SCAN": -0.19, "HSE06": -0.19, "PBEsol": -0.17}, "agreement_between_methods": "The three methods agree on the sign. They span 0.00 eV, or 0% of their mean size.", "parts_in_r²SCAN_eV": {"initial_state": -0.16, "screening": -0.08}, "alignment_and_images_included_in_r²SCAN_eV": 0.02, "reference_sites_in_r²SCAN": [{"is_this_atom's": true, "share": 0.5, "neighbours": "4 O at 1.84 to 1.87 Å", "Bader_charge_e": 1.91, "shift_from_the_mean_eV": 0.04}, {"share": 0.5, "neighbours": "6 O at 1.94 to 2.08 Å", "Bader_charge_e": 2.0, "shift_from_the_mean_eV": -0.04}]}], "structure_in_r²SCAN": {"shape": "One Si lies on a 4-fold site of Ga, with 1 H at 1.55 Å and 4 O at 1.70 to 1.75 Å. One H lies between the sites, with 1 Si at 1.55 Å, 1 Ga at 1.74 Å and 1 O at 2.10 Å. Those two atoms are 1.55 Å apart. The site of Ga that holds Si is of kind 1 of 2, which has 4 O at 1.84 to 1.87 Å in the perfect crystal.", "largest_force_eV_per_Å": 0.02, "triplet_above_the_closed_shell_at_this_structure_and_k_point_eV": 3.12, "nearest_and_most_shifted_atoms": {"columns": "atom, x, y and z (Å from the defect's middle), Bader charge (e), and initial-state shift (eV; Ga 2p, O 1s and Si 2p) from its own site in the perfect crystal, or for one of the defect's own atoms from its reference", "rows": ["Si1 0.452 0.616 0.126 +3.16 -0.60", "H2 -0.452 -0.616 -0.126 -0.63 –", "O3 1.633 -0.550 0.481 -1.46 -0.04", "O4 0.192 0.862 -1.534 -1.47 +0.09", "O5 -0.710 0.897 1.383 -1.47 -0.06", "Ga6 0.472 -2.060 0.149 +1.89 -0.16", "O7 1.390 2.065 0.403 -1.44 +0.16", "O8 -2.530 -0.714 -0.373 -1.29 -0.12", "O9 0.116 -2.258 -1.663 -1.30 -0.23", "O10 -0.825 -2.258 1.524 -1.30 -0.12", "Ga11 0.428 -0.718 -2.777 +1.99 +0.12", "Ga12 -2.716 0.818 0.779 +2.00 +0.08", "Ga13 -2.714 -2.243 0.797 +1.99 +0.03", "Ga14 -0.977 -0.754 2.902 +1.99 +0.13", "Ga15 0.531 3.718 0.159 +1.91 +0.16", "Ga16 -2.852 -0.708 -2.170 +1.91 +0.00", "O17 -2.837 -0.680 2.192 -1.31 +0.12", "Ga18 3.397 2.276 0.793 +1.99 +0.18"]}, "references": {"Si_Ga(+1)": "One Si lies on a 4-fold site of Ga, with 4 O at 1.65 to 1.66 Å. The site of Ga that holds Si is of kind 1 of 2, which has 4 O at 1.84 to 1.87 Å in the perfect crystal."}, "primitive_cell_Å": ["0.0000 3.0398 0.0000", "-1.3888 0.0000 5.6410", "6.1283 -1.5199 0.0022"], "supercell_matrix": [[-2, -2, -1], [-4, 1, 0], [1, -1, -2]], "nearest_image_Å": 12.6}, "run_times": ["r²SCAN relaxation in VASP, with core levels and a triplet's single point, 2 runs (170 to 171 atoms): 1,490 to 1,905 s each on 16 vCPUs (AMD EPYC).", "r²SCAN relaxation of the perfect cell in VASP, with core levels (170 atoms): 1,010 s on 16 vCPUs (AMD EPYC).", "r²SCAN single point in VASP, and its Bader charges in critic2, 3 runs (170 to 171 atoms): 614 to 847 s each on 16 vCPUs (AMD EPYC, Intel Xeon).", "r²SCAN single points without a core hole and with each, in VASP, from a semilocal warm-up, 4 runs (170 to 171 atoms): 930 to 2,180 s each on 16 vCPUs (AMD EPYC, Intel Xeon).", "HSE06 single point without a core hole, in VASP, from a semilocal warm-up, 3 runs (170 to 171 atoms): 2,111 to 2,858 s each on 16 vCPUs (AMD EPYC, Intel Xeon).", "HSE06 single point with a core hole, in VASP, from a semilocal warm-up, 9 runs (170 to 171 atoms): 2,048 to 3,593 s each on 16 vCPUs (AMD EPYC, Intel Xeon).", "PBEsol single points without a core hole and with each, in VASP, from a semilocal warm-up, 4 runs (170 to 171 atoms): 570 to 931 s each on 16 vCPUs (AMD EPYC).", "PBEsol single point without a core hole, in VASP, from a semilocal warm-up (170 atoms): 371 s on 16 vCPUs (AMD EPYC)."]}